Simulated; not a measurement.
{"material": "amorphous Si₀.₈B₀.₂O₁.₉ on 4H-SiC", "family": "amorphous insulators on GaN and silicon carbide", "design": {"channel": "4H-SiC", "host": "Si", "guest": "B", "share": 0.2, "nitrogen": 0}, "what": "one periodic stack of amorphous Si₀.₈B₀.₂O₁.₉ and 4H-SiC(0001), with two interfaces", "formula": "B8C120H24O88Si152", "method": "Quenched from the melt with the learned potential PET-MAD, and partly relaxed in r²SCAN with the channel's inner planes held. The barriers use this stack's line-up, HSE06 edges for the channel, and dielectric-dependent PBE0 edges for the vibrating glass. The channel is two mirrored halves, whose backs are capped with hydrogen and face each other across a gap.", "check_against_measurements": {"summary": "Barriers for holes were compared with 18 photoemission values from three groups, mostly of simple oxides on GaN. A change of insulator within one group's values was 0.63 eV off, against 1.03 eV for predicting no change, but among the metal oxides alone it was hardly better than predicting no change. Barriers for electrons failed the same check (1.6 eV off, no better than no change), and oxynitrides, the interface's own dipole and the other properties are unchecked.", "properties": {"barrier for holes": {"bar": "missed, with an error in a change of 0.63 eV, where 0.5 was allowed and predicting no change gives 1.03", "least_change_taken_as_resolved": "0.65 eV"}}, "failed": {"barrier for electrons": "an error in a change of 1.63 eV, against a bar of 0.50 and 1.60 for predicting no change"}}, "known_limit": "Against 12 measured cases on GaN and SiC, ten of this method's conduction edges were within about 0.8 eV, as often high as low. MgO's was about 3 eV too low, and that of an oxide of Al and Ti 1.5 eV too high. So a change in the barrier for electrons between insulators was no better than predicting none.", "caveats": ["By our own rule, a cell is partly crystallised if its cations' strongest Bragg peak is over half a perfect crystal's. Glassy ones have 0.15 to 0.4 of it, and some lie between.", "The hybrid's gaps of these glasses can miss those of real films by about 2 eV either way. Silica's is 9.9 eV against a measured 8.9 (Afanas'ev and Stesmans, 2000), and MgO's barriers on GaN are 2.3 eV for holes and 0.1 for electrons, against a measured 1.2 and 2.8 (Supardan and colleagues, 2019)."], "against_photoemission": "This very pair wasn't compared. In the check's SiO₂ on 4H-SiC, the insulator's conduction edge over the channel's valence edge is 0.13 eV above one group's measured value, and the barrier for holes is 0.88 eV above one group's measured value. This design may miss by another amount.", "quench_ps": 13.8, "partly_crystallised": false, "strongest_bragg_peak_of_the_cations": 0.243, "barriers_ev": {"electrons": 3.009, "holes": 3.972}, "r2scan_gap_at_one_k_point_ev": 2.845, "largest_force_left_ev_angstrom": 0.311, "structure_from_learned_potential": {"lattice_angstrom": [[9.228, 5.328, 0.0], [-9.228, 5.328, 0.0], [0.0, 0.0, 46.593]], "sites_fractional": [["Si", 0.9951, 0.5042, 0.5878], ["Si", 0.1767, 0.8363, 0.5896], ["Si", 0.9977, 0.0004, 0.5887], ["Si", 0.1696, 0.3371, 0.5878], ["Si", 0.337, 0.6685, 0.5871], ["Si", 0.3352, 0.1755, 0.5869], ["Si", 0.5046, 0.5084, 0.586], ["Si", 0.6666, 0.838, 0.587], ["Si", 0.5011, 0.0033, 0.5888], ["Si", 0.671, 0.3457, 0.5864], ["Si", 0.8376, 0.6786, 0.5903], ["Si", 0.8348, 0.1717, 0.5904], ["C", 0.168, 0.667, 0.5754], ["C", 0.3364, 0.0062, 0.5753], ["C", 0.164, 0.1677, 0.5745], ["C", 0.3345, 0.5021, 0.5735], ["C", 0.5006, 0.838, 0.5738], ["C", 0.5027, 0.34, 0.5738], ["C", 0.6728, 0.6746, 0.5739], ["C", 0.8336, 0.0054, 0.5754], ["C", 0.6687, 0.1722, 0.5762], ["C", 0.8357, 0.5114, 0.5736], ["C", 0.0071, 0.8376, 0.5762], ["C", 0.0005, 0.3373, 0.576], ["Si", 0.1665, 0.6665, 0.5344], ["Si", 0.3336, 0.0008, 0.5344], ["Si", 0.1656, 0.1663, 0.5341], ["Si", 0.3332, 0.5002, 0.5335], ["Si", 0.5001, 0.8342, 0.5338], ["Si", 0.5006, 0.3345, 0.5336], ["Si", 0.6684, 0.668, 0.5338], ["Si", 0.8333, 0.0013, 0.5344], ["Si", 0.6671, 0.1671, 0.5347], ["Si", 0.8338, 0.503, 0.5338], ["Si", 0.0013, 0.8336, 0.5348], ["Si", 0.9997, 0.3336, 0.5347], ["C", 0.1667, 0.5, 0.5207], ["C", 0.3333, 0.8333, 0.5207], ["C", 0.1667, 1.0, 0.5207], ["C", 0.3333, 0.3333, 0.5207], ["C", 0.5, 0.6667, 0.5207], ["C", 0.5, 0.1667, 0.5207], ["C", 0.6667, 0.5, 0.5207], ["C", 0.8333, 0.8333, 0.5207], ["C", 0.6667, 1.0, 0.5207], ["C", 0.8333, 0.3333, 0.5207], ["C", 0.0, 0.6667, 0.5207], ["C", 0.0, 0.1667, 0.5207], ["Si", 0.1667, 0.5, 0.4801], ["Si", 0.3333, 0.8333, 0.4801], ["Si", 0.1667, 1.0, 0.4801], ["Si", 0.3333, 0.3333, 0.4801], ["Si", 0.5, 0.6667, 0.4801], ["Si", 0.5, 0.1667, 0.4801], ["Si", 0.6667, 0.5, 0.4801], ["Si", 0.8333, 0.8333, 0.4801], ["Si", 0.6667, 1.0, 0.4801], ["Si", 0.8333, 0.3333, 0.4801], ["Si", 0.0, 0.6667, 0.4801], ["Si", 0.0, 0.1667, 0.4801], ["C", 0.1667, 0.6667, 0.4665], ["C", 0.3333, 0.0, 0.4665], ["C", 0.1667, 0.1667, 0.4665], ["C", 0.3333, 0.5, 0.4665], ["C", 0.5, 0.8333, 0.4665], ["C", 0.5, 0.3333, 0.4665], ["C", 0.6667, 0.6667, 0.4665], ["C", 0.8333, 0.0, 0.4665], ["C", 0.6667, 0.1667, 0.4665], ["C", 0.8333, 0.5, 0.4665], ["C", 0.0, 0.8333, 0.4665], ["C", 0.0, 0.3333, 0.4665], ["Si", 0.1667, 0.6667, 0.426], ["Si", 0.3333, 0.0, 0.426], ["Si", 0.1667, 0.1667, 0.426], ["Si", 0.3333, 0.5, 0.426], ["Si", 0.5, 0.8333, 0.426], ["Si", 0.5, 0.3333, 0.426], ["Si", 0.6667, 0.6667, 0.426], ["Si", 0.8333, 0.0, 0.426], ["Si", 0.6667, 0.1667, 0.426], ["Si", 0.8333, 0.5, 0.426], ["Si", 0.0, 0.8333, 0.426], ["Si", 0.0, 0.3333, 0.426], ["C", 1.0, 0.5, 0.4126], ["C", 0.1667, 0.8333, 0.4126], ["C", 0.0, 0.0, 0.4126], ["C", 0.1667, 0.3333, 0.4126], ["C", 0.3333, 0.6667, 0.4126], ["C", 0.3333, 0.1667, 0.4126], ["C", 0.5, 0.5, 0.4126], ["C", 0.6667, 0.8333, 0.4126], ["C", 0.5, 1.0, 0.4126], ["C", 0.6667, 0.3333, 0.4126], ["C", 0.8333, 0.6667, 0.4126], ["C", 0.8333, 0.1667, 0.4126], ["Si", 1.0, 0.5, 0.372], ["Si", 0.1667, 0.8333, 0.372], ["Si", 0.0, 0.0, 0.372], ["Si", 0.1667, 0.3333, 0.372], ["Si", 0.3333, 0.6667, 0.372], ["Si", 0.3333, 0.1667, 0.372], ["Si", 0.5, 0.5, 0.372], ["Si", 0.6667, 0.8333, 0.372], ["Si", 0.5, 1.0, 0.372], ["Si", 0.6667, 0.3333, 0.372], ["Si", 0.8333, 0.6667, 0.372], ["Si", 0.8333, 0.1667, 0.372], ["C", 0.1667, 0.6667, 0.3585], ["C", 0.3333, 0.0, 0.3585], ["C", 0.1667, 0.1667, 0.3585], ["C", 0.3333, 0.5, 0.3585], ["C", 0.5, 0.8333, 0.3585], ["C", 0.5, 0.3333, 0.3585], ["C", 0.6667, 0.6667, 0.3585], ["C", 0.8333, 0.0, 0.3585], ["C", 0.6667, 0.1667, 0.3585], ["C", 0.8333, 0.5, 0.3585], ["C", 0.0, 0.8333, 0.3585], ["C", 0.0, 0.3333, 0.3585], ["H", 0.1667, 0.6667, 0.3355], ["H", 0.3333, 0.0, 0.3355], ["H", 0.1667, 0.1667, 0.3355], ["H", 0.3333, 0.5, 0.3355], ["H", 0.5, 0.8333, 0.3355], ["H", 0.5, 0.3333, 0.3355], ["H", 0.6667, 0.6667, 0.3355], ["H", 0.8333, 0.0, 0.3355], ["H", 0.6667, 0.1667, 0.3355], ["H", 0.8333, 0.5, 0.3355], ["H", 0.0, 0.8333, 0.3355], ["H", 0.0, 0.3333, 0.3355], ["Si", 0.9977, 0.5045, 0.0022], ["Si", 0.1645, 0.8333, 0.0015], ["Si", 0.0023, 0.0029, 0.9999], ["Si", 0.1555, 0.3384, 0.9963], ["Si", 0.3382, 0.6747, 0.9987], ["Si", 0.3267, 0.1685, 0.9991], ["Si", 0.4999, 0.4988, 0.9986], ["Si", 0.6692, 0.83, 0.0018], ["Si", 0.4941, 0.0001, 0.0012], ["Si", 0.6725, 0.3353, 0.0013], ["Si", 0.8316, 0.6621, 0.0007], ["Si", 0.822, 0.1515, 0.9982], ["C", 0.1704, 0.6687, 0.014], ["C", 0.3291, 0.0031, 0.014], ["C", 0.164, 0.1739, 0.0127], ["C", 0.3303, 0.5007, 0.0103], ["C", 0.5025, 0.8359, 0.0139], ["C", 0.4989, 0.3319, 0.012], ["C", 0.6638, 0.6617, 0.0138], ["C", 0.8348, 0.9976, 0.0142], ["C", 0.664, 0.1636, 0.0132], ["C", 0.8323, 0.501, 0.0163], ["C", 0.9972, 0.8334, 0.0133], ["C", 0.9897, 0.3285, 0.0118], ["Si", 0.1679, 0.6673, 0.0543], ["Si", 0.3326, 0.001, 0.0543], ["Si", 0.1662, 0.1687, 0.0535], ["Si", 0.3323, 0.4997, 0.0528], ["Si", 0.5001, 0.8335, 0.0542], ["Si", 0.4997, 0.3332, 0.0535], ["Si", 0.666, 0.6652, 0.0542], ["Si", 0.8341, 0.0001, 0.0543], ["Si", 0.6669, 0.1662, 0.0539], ["Si", 0.8331, 0.5003, 0.0552], ["Si", 0.9992, 0.8334, 0.054], ["Si", 0.9978, 0.3314, 0.0533], ["C", 0.1667, 0.5, 0.0674], ["C", 0.3333, 0.8333, 0.0674], ["C", 0.1667, 1.0, 0.0674], ["C", 0.3333, 0.3333, 0.0674], ["C", 0.5, 0.6667, 0.0674], ["C", 0.5, 0.1667, 0.0674], ["C", 0.6667, 0.5, 0.0674], ["C", 0.8333, 0.8333, 0.0674], ["C", 0.6667, 1.0, 0.0674], ["C", 0.8333, 0.3333, 0.0674], ["C", 0.0, 0.6667, 0.0674], ["C", 0.0, 0.1667, 0.0674], ["Si", 0.1667, 0.5, 0.1081], ["Si", 0.3333, 0.8333, 0.1081], ["Si", 0.1667, 1.0, 0.1081], ["Si", 0.3333, 0.3333, 0.1081], ["Si", 0.5, 0.6667, 0.1081], ["Si", 0.5, 0.1667, 0.1081], ["Si", 0.6667, 0.5, 0.1081], ["Si", 0.8333, 0.8333, 0.1081], ["Si", 0.6667, 1.0, 0.1081], ["Si", 0.8333, 0.3333, 0.1081], ["Si", 0.0, 0.6667, 0.1081], ["Si", 0.0, 0.1667, 0.1081], ["C", 0.1667, 0.6667, 0.1216], ["C", 0.3333, 0.0, 0.1216], ["C", 0.1667, 0.1667, 0.1216], ["C", 0.3333, 0.5, 0.1216], ["C", 0.5, 0.8333, 0.1216], ["C", 0.5, 0.3333, 0.1216], ["C", 0.6667, 0.6667, 0.1216], ["C", 0.8333, 0.0, 0.1216], ["C", 0.6667, 0.1667, 0.1216], ["C", 0.8333, 0.5, 0.1216], ["C", 0.0, 0.8333, 0.1216], ["C", 0.0, 0.3333, 0.1216], ["Si", 0.1667, 0.6667, 0.1621], ["Si", 0.3333, 0.0, 0.1621], ["Si", 0.1667, 0.1667, 0.1621], ["Si", 0.3333, 0.5, 0.1621], ["Si", 0.5, 0.8333, 0.1621], ["Si", 0.5, 0.3333, 0.1621], ["Si", 0.6667, 0.6667, 0.1621], ["Si", 0.8333, 0.0, 0.1621], ["Si", 0.6667, 0.1667, 0.1621], ["Si", 0.8333, 0.5, 0.1621], ["Si", 0.0, 0.8333, 0.1621], ["Si", 0.0, 0.3333, 0.1621], ["C", 1.0, 0.5, 0.1755], ["C", 0.1667, 0.8333, 0.1755], ["C", 0.0, 0.0, 0.1755], ["C", 0.1667, 0.3333, 0.1755], ["C", 0.3333, 0.6667, 0.1755], ["C", 0.3333, 0.1667, 0.1755], ["C", 0.5, 0.5, 0.1755], ["C", 0.6667, 0.8333, 0.1755], ["C", 0.5, 1.0, 0.1755], ["C", 0.6667, 0.3333, 0.1755], ["C", 0.8333, 0.6667, 0.1755], ["C", 0.8333, 0.1667, 0.1755], ["Si", 1.0, 0.5, 0.2162], ["Si", 0.1667, 0.8333, 0.2162], ["Si", 0.0, 0.0, 0.2162], ["Si", 0.1667, 0.3333, 0.2162], ["Si", 0.3333, 0.6667, 0.2162], ["Si", 0.3333, 0.1667, 0.2162], ["Si", 0.5, 0.5, 0.2162], ["Si", 0.6667, 0.8333, 0.2162], ["Si", 0.5, 1.0, 0.2162], ["Si", 0.6667, 0.3333, 0.2162], ["Si", 0.8333, 0.6667, 0.2162], ["Si", 0.8333, 0.1667, 0.2162], ["C", 0.1667, 0.6667, 0.2297], ["C", 0.3333, 0.0, 0.2297], ["C", 0.1667, 0.1667, 0.2297], ["C", 0.3333, 0.5, 0.2297], ["C", 0.5, 0.8333, 0.2297], ["C", 0.5, 0.3333, 0.2297], ["C", 0.6667, 0.6667, 0.2297], ["C", 0.8333, 0.0, 0.2297], ["C", 0.6667, 0.1667, 0.2297], ["C", 0.8333, 0.5, 0.2297], ["C", 0.0, 0.8333, 0.2297], ["C", 0.0, 0.3333, 0.2297], ["H", 0.1667, 0.6667, 0.2527], ["H", 0.3333, 0.0, 0.2527], ["H", 0.1667, 0.1667, 0.2527], ["H", 0.3333, 0.5, 0.2527], ["H", 0.5, 0.8333, 0.2527], ["H", 0.5, 0.3333, 0.2527], ["H", 0.6667, 0.6667, 0.2527], ["H", 0.8333, 0.0, 0.2527], ["H", 0.6667, 0.1667, 0.2527], ["H", 0.8333, 0.5, 0.2527], ["H", 0.0, 0.8333, 0.2527], ["H", 0.0, 0.3333, 0.2527], ["O", 0.4595, 0.1981, 0.7445], ["O", 0.405, 0.4898, 0.7164], ["O", 0.7081, 0.3523, 0.9672], ["O", 0.3304, 0.0316, 0.6613], ["O", 0.2384, 0.6384, 0.8597], ["O", 0.3079, 0.8385, 0.9217], ["Si", 0.9447, 0.3498, 0.8209], ["O", 0.4714, 0.3359, 0.9162], ["O", 0.4905, 0.9867, 0.624], ["Si", 0.7534, 0.6195, 0.7393], ["B", 0.9562, 0.6678, 0.8951], ["O", 0.2467, 0.0806, 0.7069], ["B", 0.7333, 0.7291, 0.8417], ["O", 0.9865, 0.4946, 0.7055], ["O", 0.6753, 0.4468, 0.732], ["O", 0.9587, 0.495, 0.6224], ["Si", 0.5094, 0.6748, 0.6348], ["O", 0.8649, 0.7178, 0.8885], ["O", 0.3413, 0.6824, 0.7264], ["O", 0.0189, 0.0191, 0.9645], ["Si", 0.1752, 0.3161, 0.784], ["O", 0.6, 0.6397, 0.913], ["O", 0.4219, 0.4045, 0.8496], ["B", 0.8188, 0.2802, 0.918], ["O", 0.9692, 0.2622, 0.6786], ["O", 0.0814, 0.6172, 0.7589], ["O", 0.0178, 0.7563, 0.7989], ["O", 0.8346, 0.1748, 0.6258], ["O", 0.579, 0.9064, 0.9273], ["Si", 0.6341, 0.2824, 0.7411], ["O", 0.1659, 0.8399, 0.967], ["O", 0.1871, 0.9789, 0.7548], ["O", 0.1276, 0.3522, 0.9612], ["O", 0.34, 0.2046, 0.6211], ["O", 0.519, 0.0549, 0.8024], ["Si", 0.2939, 0.5158, 0.7363], ["O", 0.7581, 0.6458, 0.7739], ["O", 0.7741, 0.2299, 0.8228], ["O", 0.9886, 0.5863, 0.8776], ["O", 0.8437, 0.7059, 0.6262], ["O", 0.2673, 0.3017, 0.8104], ["Si", 0.9123, 0.8525, 0.6476], ["O", 0.685, 0.823, 0.9673], ["Si", 0.0716, 0.4104, 0.6958], ["Si", 0.5625, 0.4984, 0.9316], ["O", 0.2233, 0.5005, 0.6776], ["O", 0.1311, 0.3921, 0.7264], ["O", 0.8141, 0.9109, 0.9176], ["B", 0.6974, 0.0859, 0.7057], ["O", 0.1491, 0.1397, 0.6622], ["Si", 0.7464, 0.7675, 0.8969], ["O", 0.0129, 0.3786, 0.8532], ["Si", 0.3286, 0.8029, 0.7071], ["O", 0.9724, 0.9823, 0.6233], ["Si", 0.8448, 0.5001, 0.9509], ["Si", 0.0349, 0.6341, 0.7262], ["O", 0.5429, 0.8301, 0.8017], ["Si", 0.1655, 0.8405, 0.9328], ["Si", 0.0577, 0.0208, 0.7516], ["Si", 0.4301, 0.8559, 0.9444], ["O", 0.7087, 0.7261, 0.7224], ["O", 0.5063, 0.4989, 0.9632], ["Si", 0.3255, 0.0489, 0.7331], ["O", 0.3635, 0.6717, 0.622], ["B", 0.335, 0.4145, 0.8292], ["O", 0.7929, 0.0978, 0.9638], ["Si", 0.8816, 0.7814, 0.7928], ["O", 0.1622, 0.7635, 0.7081], ["Si", 0.6159, 0.3322, 0.9047], ["Si", 0.3508, 0.9093, 0.6457], ["Si", 0.8249, 0.2159, 0.6593], ["Si", 0.3794, 0.5062, 0.6828], ["Si", 0.0946, 0.5143, 0.8758], ["O", 0.1687, 0.985, 0.9216], ["O", 0.6491, 0.8208, 0.6223], ["O", 0.8128, 0.8678, 0.6729], ["O", 0.9482, 0.4928, 0.8083], ["O", 0.0479, 0.8676, 0.6666], ["O", 0.3213, 0.5342, 0.8258], ["O", 0.1389, 0.4557, 0.9047], ["O", 0.8253, 0.8201, 0.8218], ["O", 0.1445, 0.211, 0.921], ["O", 0.303, 0.1686, 0.9641], ["O", 0.3606, 0.7062, 0.9637], ["B", 0.5322, 0.9387, 0.802], ["O", 0.7028, 0.2884, 0.7724], ["O", 0.9365, 0.9281, 0.7749], ["O", 0.9025, 0.2156, 0.917], ["O", 0.5048, 0.6575, 0.6689], ["O", 0.6974, 0.7848, 0.865], ["O", 0.917, 0.6833, 0.728], ["O", 0.0188, 0.7004, 0.9221], ["O", 0.7222, 0.9811, 0.7171], ["O", 0.7148, 0.4883, 0.9244], ["O", 0.4754, 0.9911, 0.9665], ["O", 0.2226, 0.6796, 0.8094], ["Si", 0.6446, 0.2277, 0.8041], ["O", 0.2088, 0.8274, 0.6239], ["Si", 0.2645, 0.2685, 0.6424], ["O", 0.1303, 0.1894, 0.7607], ["Si", 0.5772, 0.4175, 0.8438], ["O", 0.5101, 0.5345, 0.6205], ["O", 0.2875, 0.4742, 0.7694], ["O", 0.8919, 0.4213, 0.9252], ["O", 0.827, 0.6366, 0.966], ["O", 0.0315, 0.3054, 0.7985], ["Si", 0.1877, 0.0229, 0.6753], ["B", 0.2652, 0.6213, 0.8314], ["B", 0.8214, 0.4194, 0.6346], ["O", 0.3727, 0.8227, 0.6728], ["O", 0.1838, 0.3343, 0.6228], ["O", 0.6927, 0.3786, 0.6208], ["O", 0.9942, 0.5317, 0.9685], ["O", 0.6907, 0.0865, 0.676], ["O", 0.9673, 0.981, 0.7212], ["O", 0.6882, 0.5852, 0.8377], ["Si", 0.7318, 0.9492, 0.9431], ["O", 0.8083, 0.3593, 0.6606], ["O", 0.4043, 0.9554, 0.7246], ["Si", 0.8026, 0.8882, 0.708], ["O", 0.5734, 0.316, 0.8178], ["Si", 0.0773, 0.3163, 0.9267], ["Si", 0.0713, 0.6408, 0.7935], ["Si", 0.1606, 0.1013, 0.9426], ["O", 0.3815, 0.3789, 0.665], ["O", 0.6876, 0.1928, 0.7208], ["O", 0.6314, 0.3633, 0.8711], ["O", 0.6719, 0.2183, 0.9111]]}, "structure_after_r2scan": {"lattice_angstrom": [[9.228, 5.328, 0.0], [-9.228, 5.328, 0.0], [0.0, 0.0, 46.593]], "sites_fractional": [["Si", 0.9933, 0.4997, 0.5881], ["Si", 0.1741, 0.833, 0.5892], ["Si", 0.9962, 0.9964, 0.5886], ["Si", 0.1684, 0.3329, 0.5878], ["Si", 0.335, 0.6651, 0.5871], ["Si", 0.333, 0.1703, 0.5867], ["Si", 0.5028, 0.5048, 0.586], ["Si", 0.6644, 0.8338, 0.5872], ["Si", 0.4987, 0.9993, 0.5887], ["Si", 0.6686, 0.3409, 0.5866], ["Si", 0.8358, 0.6739, 0.5898], ["Si", 0.8327, 0.1669, 0.5899], ["C", 0.1657, 0.6636, 0.5756], ["C", 0.3347, 0.0026, 0.575], ["C", 0.1625, 0.1641, 0.5744], ["C", 0.3326, 0.4988, 0.5735], ["C", 0.4991, 0.8349, 0.5739], ["C", 0.5007, 0.3362, 0.574], ["C", 0.6709, 0.6709, 0.5739], ["C", 0.8319, 0.0013, 0.5754], ["C", 0.6667, 0.1684, 0.5761], ["C", 0.8338, 0.5071, 0.5737], ["C", 0.0053, 0.8343, 0.5759], ["C", 0.9996, 0.3338, 0.5762], ["Si", 0.1661, 0.6656, 0.5344], ["Si", 0.3333, 0.0002, 0.5343], ["Si", 0.1652, 0.1655, 0.5341], ["Si", 0.3328, 0.4996, 0.5336], ["Si", 0.4999, 0.8337, 0.5339], ["Si", 0.5003, 0.334, 0.5337], ["Si", 0.6681, 0.6674, 0.5339], ["Si", 0.8329, 0.0004, 0.5344], ["Si", 0.6666, 0.1664, 0.5347], ["Si", 0.8336, 0.5023, 0.5339], ["Si", 0.0012, 0.8331, 0.5347], ["Si", 0.9998, 0.3331, 0.5347], ["C", 0.1667, 0.5, 0.5207], ["C", 0.3333, 0.8333, 0.5207], ["C", 0.1667, 1.0, 0.5207], ["C", 0.3333, 0.3333, 0.5207], ["C", 0.5, 0.6667, 0.5207], ["C", 0.5, 0.1667, 0.5207], ["C", 0.6667, 0.5, 0.5207], ["C", 0.8333, 0.8333, 0.5207], ["C", 0.6667, 1.0, 0.5207], ["C", 0.8333, 0.3333, 0.5207], ["C", 0.0, 0.6667, 0.5207], ["C", 0.0, 0.1667, 0.5207], ["Si", 0.1667, 0.5, 0.4801], ["Si", 0.3333, 0.8333, 0.4801], ["Si", 0.1667, 1.0, 0.4801], ["Si", 0.3333, 0.3333, 0.4801], ["Si", 0.5, 0.6667, 0.4801], ["Si", 0.5, 0.1667, 0.4801], ["Si", 0.6667, 0.5, 0.4801], ["Si", 0.8333, 0.8333, 0.4801], ["Si", 0.6667, 1.0, 0.4801], ["Si", 0.8333, 0.3333, 0.4801], ["Si", 0.0, 0.6667, 0.4801], ["Si", 0.0, 0.1667, 0.4801], ["C", 0.1667, 0.6667, 0.4665], ["C", 0.3333, 0.0, 0.4665], ["C", 0.1667, 0.1667, 0.4665], ["C", 0.3333, 0.5, 0.4665], ["C", 0.5, 0.8333, 0.4665], ["C", 0.5, 0.3333, 0.4665], ["C", 0.6667, 0.6667, 0.4665], ["C", 0.8333, 0.0, 0.4665], ["C", 0.6667, 0.1667, 0.4665], ["C", 0.8333, 0.5, 0.4665], ["C", 0.0, 0.8333, 0.4665], ["C", 0.0, 0.3333, 0.4665], ["Si", 0.1667, 0.6667, 0.426], ["Si", 0.3333, 0.0, 0.426], ["Si", 0.1667, 0.1667, 0.426], ["Si", 0.3333, 0.5, 0.426], ["Si", 0.5, 0.8333, 0.426], ["Si", 0.5, 0.3333, 0.426], ["Si", 0.6667, 0.6667, 0.426], ["Si", 0.8333, 0.0, 0.426], ["Si", 0.6667, 0.1667, 0.426], ["Si", 0.8333, 0.5, 0.426], ["Si", 0.0, 0.8333, 0.426], ["Si", 0.0, 0.3333, 0.426], ["C", 1.0, 0.5, 0.4126], ["C", 0.1667, 0.8333, 0.4126], ["C", 0.0, 0.0, 0.4126], ["C", 0.1667, 0.3333, 0.4126], ["C", 0.3333, 0.6667, 0.4126], ["C", 0.3333, 0.1667, 0.4126], ["C", 0.5, 0.5, 0.4126], ["C", 0.6667, 0.8333, 0.4126], ["C", 0.5, 1.0, 0.4126], ["C", 0.6667, 0.3333, 0.4126], ["C", 0.8333, 0.6667, 0.4126], ["C", 0.8333, 0.1667, 0.4126], ["Si", 1.0, 0.5, 0.372], ["Si", 0.1667, 0.8333, 0.372], ["Si", 0.0, 0.0, 0.372], ["Si", 0.1667, 0.3333, 0.372], ["Si", 0.3333, 0.6667, 0.372], ["Si", 0.3333, 0.1667, 0.372], ["Si", 0.5, 0.5, 0.372], ["Si", 0.6667, 0.8333, 0.372], ["Si", 0.5, 1.0, 0.372], ["Si", 0.6667, 0.3333, 0.372], ["Si", 0.8333, 0.6667, 0.372], ["Si", 0.8333, 0.1667, 0.372], ["C", 0.1667, 0.6667, 0.3585], ["C", 0.3333, 0.0, 0.3585], ["C", 0.1667, 0.1667, 0.3585], ["C", 0.3333, 0.5, 0.3585], ["C", 0.5, 0.8333, 0.3585], ["C", 0.5, 0.3333, 0.3585], ["C", 0.6667, 0.6667, 0.3585], ["C", 0.8333, 0.0, 0.3585], ["C", 0.6667, 0.1667, 0.3585], ["C", 0.8333, 0.5, 0.3585], ["C", 0.0, 0.8333, 0.3585], ["C", 0.0, 0.3333, 0.3585], ["H", 0.1667, 0.6667, 0.3355], ["H", 0.3333, 0.0, 0.3355], ["H", 0.1667, 0.1667, 0.3355], ["H", 0.3333, 0.5, 0.3355], ["H", 0.5, 0.8333, 0.3355], ["H", 0.5, 0.3333, 0.3355], ["H", 0.6667, 0.6667, 0.3355], ["H", 0.8333, 0.0, 0.3355], ["H", 0.6667, 0.1667, 0.3355], ["H", 0.8333, 0.5, 0.3355], ["H", 0.0, 0.8333, 0.3355], ["H", 0.0, 0.3333, 0.3355], ["Si", 0.9996, 0.5029, 0.0026], ["Si", 0.1656, 0.831, 0.0016], ["Si", 0.0032, 0.0009, 0.0], ["Si", 0.1567, 0.3356, 0.9964], ["Si", 0.3398, 0.6732, 0.9988], ["Si", 0.3277, 0.1656, 0.9993], ["Si", 0.5014, 0.4971, 0.9987], ["Si", 0.6707, 0.8291, 0.002], ["Si", 0.4959, 0.9985, 0.0014], ["Si", 0.6726, 0.3326, 0.0016], ["Si", 0.8323, 0.6597, 0.0003], ["Si", 0.8237, 0.1507, 0.9985], ["C", 0.172, 0.6673, 0.0142], ["C", 0.3303, 0.0008, 0.014], ["C", 0.1653, 0.1719, 0.0127], ["C", 0.3317, 0.499, 0.01], ["C", 0.5039, 0.8344, 0.014], ["C", 0.4996, 0.3301, 0.0121], ["C", 0.6652, 0.6604, 0.0137], ["C", 0.8362, 0.9966, 0.0143], ["C", 0.665, 0.162, 0.0134], ["C", 0.833, 0.4991, 0.0163], ["C", 0.998, 0.8312, 0.0131], ["C", 0.9917, 0.3275, 0.012], ["Si", 0.1683, 0.6671, 0.0543], ["Si", 0.3327, 0.0006, 0.0542], ["Si", 0.1663, 0.1683, 0.0535], ["Si", 0.3325, 0.4994, 0.0527], ["Si", 0.5005, 0.8333, 0.0542], ["Si", 0.4997, 0.3327, 0.0535], ["Si", 0.6663, 0.6649, 0.0541], ["Si", 0.8344, 1.0, 0.0543], ["Si", 0.6669, 0.1658, 0.054], ["Si", 0.8331, 0.5001, 0.0552], ["Si", 0.9991, 0.8328, 0.0539], ["Si", 0.9979, 0.331, 0.0533], ["C", 0.1667, 0.5, 0.0674], ["C", 0.3333, 0.8333, 0.0674], ["C", 0.1667, 1.0, 0.0674], ["C", 0.3333, 0.3333, 0.0674], ["C", 0.5, 0.6667, 0.0674], ["C", 0.5, 0.1667, 0.0674], ["C", 0.6667, 0.5, 0.0674], ["C", 0.8333, 0.8333, 0.0674], ["C", 0.6667, 1.0, 0.0674], ["C", 0.8333, 0.3333, 0.0674], ["C", 0.0, 0.6667, 0.0674], ["C", 0.0, 0.1667, 0.0674], ["Si", 0.1667, 0.5, 0.1081], ["Si", 0.3333, 0.8333, 0.1081], ["Si", 0.1667, 1.0, 0.1081], ["Si", 0.3333, 0.3333, 0.1081], ["Si", 0.5, 0.6667, 0.1081], ["Si", 0.5, 0.1667, 0.1081], ["Si", 0.6667, 0.5, 0.1081], ["Si", 0.8333, 0.8333, 0.1081], ["Si", 0.6667, 1.0, 0.1081], ["Si", 0.8333, 0.3333, 0.1081], ["Si", 0.0, 0.6667, 0.1081], ["Si", 0.0, 0.1667, 0.1081], ["C", 0.1667, 0.6667, 0.1216], ["C", 0.3333, 0.0, 0.1216], ["C", 0.1667, 0.1667, 0.1216], ["C", 0.3333, 0.5, 0.1216], ["C", 0.5, 0.8333, 0.1216], ["C", 0.5, 0.3333, 0.1216], ["C", 0.6667, 0.6667, 0.1216], ["C", 0.8333, 0.0, 0.1216], ["C", 0.6667, 0.1667, 0.1216], ["C", 0.8333, 0.5, 0.1216], ["C", 0.0, 0.8333, 0.1216], ["C", 0.0, 0.3333, 0.1216], ["Si", 0.1667, 0.6667, 0.1621], ["Si", 0.3333, 0.0, 0.1621], ["Si", 0.1667, 0.1667, 0.1621], ["Si", 0.3333, 0.5, 0.1621], ["Si", 0.5, 0.8333, 0.1621], ["Si", 0.5, 0.3333, 0.1621], ["Si", 0.6667, 0.6667, 0.1621], ["Si", 0.8333, 0.0, 0.1621], ["Si", 0.6667, 0.1667, 0.1621], ["Si", 0.8333, 0.5, 0.1621], ["Si", 0.0, 0.8333, 0.1621], ["Si", 0.0, 0.3333, 0.1621], ["C", 1.0, 0.5, 0.1755], ["C", 0.1667, 0.8333, 0.1755], ["C", 0.0, 0.0, 0.1755], ["C", 0.1667, 0.3333, 0.1755], ["C", 0.3333, 0.6667, 0.1755], ["C", 0.3333, 0.1667, 0.1755], ["C", 0.5, 0.5, 0.1755], ["C", 0.6667, 0.8333, 0.1755], ["C", 0.5, 1.0, 0.1755], ["C", 0.6667, 0.3333, 0.1755], ["C", 0.8333, 0.6667, 0.1755], ["C", 0.8333, 0.1667, 0.1755], ["Si", 1.0, 0.5, 0.2162], ["Si", 0.1667, 0.8333, 0.2162], ["Si", 0.0, 0.0, 0.2162], ["Si", 0.1667, 0.3333, 0.2162], ["Si", 0.3333, 0.6667, 0.2162], ["Si", 0.3333, 0.1667, 0.2162], ["Si", 0.5, 0.5, 0.2162], ["Si", 0.6667, 0.8333, 0.2162], ["Si", 0.5, 1.0, 0.2162], ["Si", 0.6667, 0.3333, 0.2162], ["Si", 0.8333, 0.6667, 0.2162], ["Si", 0.8333, 0.1667, 0.2162], ["C", 0.1667, 0.6667, 0.2297], ["C", 0.3333, 0.0, 0.2297], ["C", 0.1667, 0.1667, 0.2297], ["C", 0.3333, 0.5, 0.2297], ["C", 0.5, 0.8333, 0.2297], ["C", 0.5, 0.3333, 0.2297], ["C", 0.6667, 0.6667, 0.2297], ["C", 0.8333, 0.0, 0.2297], ["C", 0.6667, 0.1667, 0.2297], ["C", 0.8333, 0.5, 0.2297], ["C", 0.0, 0.8333, 0.2297], ["C", 0.0, 0.3333, 0.2297], ["H", 0.1667, 0.6667, 0.2527], ["H", 0.3333, 0.0, 0.2527], ["H", 0.1667, 0.1667, 0.2527], ["H", 0.3333, 0.5, 0.2527], ["H", 0.5, 0.8333, 0.2527], ["H", 0.5, 0.3333, 0.2527], ["H", 0.6667, 0.6667, 0.2527], ["H", 0.8333, 0.0, 0.2527], ["H", 0.6667, 0.1667, 0.2527], ["H", 0.8333, 0.5, 0.2527], ["H", 0.0, 0.8333, 0.2527], ["H", 0.0, 0.3333, 0.2527], ["O", 0.4504, 0.173, 0.7459], ["O", 0.4011, 0.4737, 0.7157], ["O", 0.708, 0.3475, 0.9675], ["O", 0.3291, 0.0235, 0.6623], ["O", 0.2343, 0.6246, 0.8584], ["O", 0.3168, 0.8413, 0.9218], ["Si", 0.9428, 0.3295, 0.8207], ["O", 0.4775, 0.33, 0.9173], ["O", 0.4858, 0.9816, 0.6239], ["Si", 0.7413, 0.5955, 0.7383], ["B", 0.9626, 0.6569, 0.8956], ["O", 0.24, 0.066, 0.7078], ["B", 0.7364, 0.7176, 0.8428], ["O", 0.9785, 0.47, 0.7056], ["O", 0.6624, 0.422, 0.7315], ["O", 0.955, 0.4866, 0.6228], ["Si", 0.5057, 0.6692, 0.6348], ["O", 0.8769, 0.7144, 0.8899], ["O", 0.3298, 0.6608, 0.7254], ["O", 0.02, 0.0164, 0.9646], ["Si", 0.1724, 0.2957, 0.7836], ["O", 0.6114, 0.6349, 0.9134], ["O", 0.4286, 0.4001, 0.8479], ["B", 0.8211, 0.268, 0.9189], ["O", 0.9602, 0.2413, 0.6781], ["O", 0.072, 0.5948, 0.7583], ["O", 0.0019, 0.7296, 0.7982], ["O", 0.8293, 0.1638, 0.6253], ["O", 0.5854, 0.9037, 0.9274], ["Si", 0.6242, 0.2586, 0.7409], ["O", 0.1685, 0.8352, 0.967], ["O", 0.1759, 0.9522, 0.7546], ["O", 0.1268, 0.3459, 0.9611], ["O", 0.3338, 0.1909, 0.6211], ["O", 0.5099, 0.0444, 0.8051], ["Si", 0.2866, 0.4948, 0.7353], ["O", 0.7426, 0.6215, 0.7728], ["O", 0.7718, 0.2092, 0.8223], ["O", 0.9841, 0.5677, 0.8779], ["O", 0.843, 0.699, 0.6257], ["O", 0.2693, 0.2865, 0.8096], ["Si", 0.911, 0.8439, 0.6471], ["O", 0.6903, 0.8225, 0.9675], ["Si", 0.0647, 0.3881, 0.6953], ["Si", 0.5716, 0.4936, 0.9321], ["O", 0.2163, 0.4805, 0.6771], ["O", 0.1253, 0.3679, 0.7256], ["O", 0.8217, 0.9075, 0.9183], ["B", 0.6886, 0.0656, 0.7048], ["O", 0.1488, 0.1337, 0.6632], ["Si", 0.7584, 0.7643, 0.8978], ["O", 0.011, 0.3623, 0.8528], ["Si", 0.3169, 0.782, 0.7061], ["O", 0.9718, 0.9761, 0.6234], ["Si", 0.8468, 0.4919, 0.9515], ["Si", 0.0248, 0.6105, 0.7257], ["O", 0.4943, 0.8151, 0.8244], ["Si", 0.1704, 0.8349, 0.9329], ["Si", 0.0496, 0.9985, 0.751], ["Si", 0.437, 0.8555, 0.9446], ["O", 0.7013, 0.7059, 0.7214], ["O", 0.5114, 0.4953, 0.9632], ["Si", 0.3163, 0.0269, 0.7335], ["O", 0.3604, 0.6669, 0.6221], ["B", 0.3363, 0.4027, 0.8278], ["O", 0.7962, 0.0973, 0.9639], ["Si", 0.8677, 0.7568, 0.7915], ["O", 0.1499, 0.7398, 0.7072], ["Si", 0.6178, 0.3208, 0.9052], ["Si", 0.3461, 0.9017, 0.6454], ["Si", 0.8173, 0.2003, 0.6587], ["Si", 0.3759, 0.4929, 0.6821], ["Si", 0.0934, 0.4997, 0.8749], ["O", 0.1655, 0.9754, 0.9219], ["O", 0.6457, 0.8151, 0.6225], ["O", 0.8074, 0.8522, 0.6723], ["O", 0.9421, 0.4695, 0.8076], ["O", 0.0459, 0.8604, 0.6665], ["O", 0.3129, 0.516, 0.8244], ["O", 0.1404, 0.4444, 0.9038], ["O", 0.8067, 0.7973, 0.8196], ["O", 0.1499, 0.2055, 0.921], ["O", 0.3039, 0.1624, 0.9641], ["O", 0.3648, 0.7055, 0.9638], ["B", 0.5038, 0.9271, 0.8151], ["O", 0.6967, 0.2638, 0.7718], ["O", 0.9254, 0.9036, 0.7736], ["O", 0.9048, 0.2035, 0.9164], ["O", 0.4978, 0.6478, 0.6689], ["O", 0.7127, 0.7835, 0.8658], ["O", 0.9051, 0.6572, 0.7276], ["O", 0.031, 0.6888, 0.9218], ["O", 0.7133, 0.9606, 0.7162], ["O", 0.7226, 0.4802, 0.9237], ["O", 0.4807, 0.99, 0.9666], ["O", 0.2146, 0.6624, 0.8081], ["Si", 0.6446, 0.2145, 0.8042], ["O", 0.2046, 0.8247, 0.6237], ["Si", 0.2619, 0.2583, 0.6422], ["O", 0.1256, 0.1666, 0.7607], ["Si", 0.5823, 0.4074, 0.8443], ["O", 0.5077, 0.5301, 0.6205], ["O", 0.2825, 0.4533, 0.7684], ["O", 0.8961, 0.4066, 0.9274], ["O", 0.827, 0.6302, 0.9655], ["O", 0.0288, 0.2838, 0.7983], ["Si", 0.185, 0.0144, 0.6757], ["B", 0.2665, 0.6118, 0.8302], ["B", 0.8176, 0.4087, 0.6347], ["O", 0.3628, 0.8084, 0.672], ["O", 0.1824, 0.3259, 0.6229], ["O", 0.6891, 0.3704, 0.6211], ["O", 0.997, 0.5314, 0.969], ["O", 0.6833, 0.069, 0.6751], ["O", 0.9596, 0.9617, 0.7206], ["O", 0.7012, 0.575, 0.842], ["Si", 0.7385, 0.9482, 0.9433], ["O", 0.8036, 0.3448, 0.6604], ["O", 0.3921, 0.9323, 0.7242], ["Si", 0.7953, 0.8691, 0.7073], ["O", 0.5863, 0.3153, 0.8172], ["Si", 0.0793, 0.3079, 0.9265], ["Si", 0.0617, 0.6189, 0.7927], ["Si", 0.1617, 0.0941, 0.9429], ["O", 0.3832, 0.3692, 0.6641], ["O", 0.6762, 0.1702, 0.7201], ["O", 0.6222, 0.3388, 0.8713], ["O", 0.6748, 0.2084, 0.9119]]}, "definitions": "The barrier for holes is the channel's valence edge less the insulator's, and that for electrons is the insulator's conduction edge less the channel's. By our own rule, the glass's valence edge passes over one filled level for every 20 anions, which in oxides usually puts it 0.2 to 0.7 eV under the highest, and with nitrogen can put it further. Its conduction edge passes over up to as many empty levels that are spread over fewer than ten atoms.", "run_times": ["r²SCAN and HSE06 on the channel's crystal (8 atoms): 8 s on 16 vCPUs (Intel Xeon).", "melt, quench and vibrations of the glass with PET-MAD, 6 runs (116 atoms): 1,017 to 2,958 s each on 4 vCPUs (AMD EPYC, Intel Xeon).", "r²SCAN relaxation of the glass in the DFT code, 6 runs (116 atoms): 87 to 425 s each on 16 vCPUs (AMD EPYC, Intel Xeon).", "levels of the glass in the DFT code, once with HSE06 and twice with dielectric-dependent PBE0, 6 runs (116 atoms): 215 to 599 s each on 16 vCPUs (AMD EPYC, Intel Xeon).", "melt and quench of the insulator on the channel with PET-MAD, 10 runs (296 atoms): 900 to 2,930 s each on 16 vCPUs (AMD EPYC, Intel Xeon).", "r²SCAN relaxation of the stack in the DFT code, 10 runs (392 atoms): 201 to 431 s each on 16 vCPUs (Intel Xeon)."]}